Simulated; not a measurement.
{"series": "Wet etching by HF, with 4 further water molecules: Si(OH)₃ bound to another Si through O", "what_changes": "the group that leaves", "about": "These values are gathered from the members' own records, and the series may have further members that aren't given here. A pair of members is compared in the methods that have both. The methods disagree on it if two put it in opposite orders, each by more than any stated margin, and it's otherwise too close to tell if one is within that margin. Signs are counted likewise. A percentage is null where the mean size is within the margin. Agreement between methods doesn't show that they're right.", "quantities": [{"quantity": "the free-energy barrier at 25 °C, in kJ/mol, as the largest rise from the separate reactants, their complex or an intermediate", "methods_and_checks": ["Each cluster is a free molecule, whose name gives the bond that breaks after a dash, or as atoms 1 and 2 of its SMILES, and one step's rate isn't a film's etch rate. The functionals' values are def2-TZVPD single points by PySCF 2.15.1, in SMD water unless another continuum is named, on B3LYP-D4's structures, which a learned potential proposed, and with B3LYP-D4's vibrations. Any CCSD(T) is Psi4 1.11's DLPNO, with MP2's correction to the basis limit and ωB97M-V's solvation. The separate reactants are the cluster alone, and the etchant with its waters, each at 1 mol/L but for water, which is pure. Every method's barrier is along the path whose top is the lowest found by ωB97M-V, though it may start from a minimum beside that path, and every method's highest free energy is on that same path, which needn't be the lowest by the other methods. These calculations missed their check against measurements. ωB97M-V's barriers are 13 kJ/mol (17%) off on average for molecules in water, and order 49 of 53 clearly different pairs rightly, but its differences are about as far off as the measured ones are large. Against films' etch rates it's 27 kJ/mol (30%) off for Si, Ge and their compounds, and 44 (54%) too low for metals' oxides. It orders only 24 of 35 clear pairs of films rightly, and wrongly makes nitride faster than silica in dilute HF, and Ge slower than Si in H₂O₂."], "members": [{"member": "Si(OH)₃–OSiH₃", "note": "Associative.", "ωB97M-V": 58.1, "PBE0-D3(BJ)": 56.9, "r²SCAN-D4": 48.5, "LC-ωPBE-D3(BJ)": 60.3, "ωB97M-V in C-PCM": 69.6}, {"member": "Si(OH)₃–OSi(OH)₃", "note": "Associative.", "ωB97M-V": 56.8, "PBE0-D3(BJ)": 54.3, "r²SCAN-D4": 46.6, "LC-ωPBE-D3(BJ)": 60.0, "ωB97M-V in C-PCM": 63.2}], "agreement": {"margin": 4.0, "all methods": {"on_each_member's_sign": {"agree": 2, "disagree": 0}, "on_each_pair's_order": {"agree": 0, "disagree": 0, "too_close_to_tell": 1}}, "PBE0-D3(BJ) against ωB97M-V": {"on_each_member's_sign": {"agree": 2, "disagree": 0}, "on_each_pair's_order": {"agree": 0, "disagree": 0, "too_close_to_tell": 1}, "mean_difference": -1.85, "mean_absolute_difference_as_percent_of_the_mean_size": 3.2, "mean_absolute_difference_in_changes_between_members_as_percent_of_their_mean_size": null}, "r²SCAN-D4 against ωB97M-V": {"on_each_member's_sign": {"agree": 2, "disagree": 0}, "on_each_pair's_order": {"agree": 0, "disagree": 0, "too_close_to_tell": 1}, "mean_difference": -9.9, "mean_absolute_difference_as_percent_of_the_mean_size": 17.2, "mean_absolute_difference_in_changes_between_members_as_percent_of_their_mean_size": null}, "LC-ωPBE-D3(BJ) against ωB97M-V": {"on_each_member's_sign": {"agree": 2, "disagree": 0}, "on_each_pair's_order": {"agree": 0, "disagree": 0, "too_close_to_tell": 1}, "mean_difference": 2.7, "mean_absolute_difference_as_percent_of_the_mean_size": 4.7, "mean_absolute_difference_in_changes_between_members_as_percent_of_their_mean_size": null}, "ωB97M-V in C-PCM against ωB97M-V": {"on_each_member's_sign": {"agree": 2, "disagree": 0}, "on_each_pair's_order": {"agree": 0, "disagree": 0, "too_close_to_tell": 1}, "mean_difference": 8.95, "mean_absolute_difference_as_percent_of_the_mean_size": 15.6, "mean_absolute_difference_in_changes_between_members_as_percent_of_their_mean_size": null}}}, {"quantity": "the path's highest free energy above the separate reactants at 25 °C, in kJ/mol", "methods_and_checks": ["Each cluster is a free molecule, whose name gives the bond that breaks after a dash, or as atoms 1 and 2 of its SMILES, and one step's rate isn't a film's etch rate. The functionals' values are def2-TZVPD single points by PySCF 2.15.1, in SMD water unless another continuum is named, on B3LYP-D4's structures, which a learned potential proposed, and with B3LYP-D4's vibrations. Any CCSD(T) is Psi4 1.11's DLPNO, with MP2's correction to the basis limit and ωB97M-V's solvation. The separate reactants are the cluster alone, and the etchant with its waters, each at 1 mol/L but for water, which is pure. Every method's barrier is along the path whose top is the lowest found by ωB97M-V, though it may start from a minimum beside that path, and every method's highest free energy is on that same path, which needn't be the lowest by the other methods. These calculations missed their check against measurements. ωB97M-V's barriers are 13 kJ/mol (17%) off on average for molecules in water, and order 49 of 53 clearly different pairs rightly, but its differences are about as far off as the measured ones are large. Against films' etch rates it's 27 kJ/mol (30%) off for Si, Ge and their compounds, and 44 (54%) too low for metals' oxides. It orders only 24 of 35 clear pairs of films rightly, and wrongly makes nitride faster than silica in dilute HF, and Ge slower than Si in H₂O₂."], "members": [{"member": "Si(OH)₃–OSiH₃", "ωB97M-V": 58.1, "PBE0-D3(BJ)": 56.9, "r²SCAN-D4": 48.5, "LC-ωPBE-D3(BJ)": 60.3, "ωB97M-V in C-PCM": 69.6}, {"member": "Si(OH)₃–OSi(OH)₃", "ωB97M-V": 56.8, "PBE0-D3(BJ)": 54.3, "r²SCAN-D4": 46.6, "LC-ωPBE-D3(BJ)": 60.0, "ωB97M-V in C-PCM": 63.2}], "agreement": {"margin": 4.0, "all methods": {"on_each_member's_sign": {"agree": 2, "disagree": 0}, "on_each_pair's_order": {"agree": 0, "disagree": 0, "too_close_to_tell": 1}}, "PBE0-D3(BJ) against ωB97M-V": {"on_each_member's_sign": {"agree": 2, "disagree": 0}, "on_each_pair's_order": {"agree": 0, "disagree": 0, "too_close_to_tell": 1}, "mean_difference": -1.85, "mean_absolute_difference_as_percent_of_the_mean_size": 3.2, "mean_absolute_difference_in_changes_between_members_as_percent_of_their_mean_size": null}, "r²SCAN-D4 against ωB97M-V": {"on_each_member's_sign": {"agree": 2, "disagree": 0}, "on_each_pair's_order": {"agree": 0, "disagree": 0, "too_close_to_tell": 1}, "mean_difference": -9.9, "mean_absolute_difference_as_percent_of_the_mean_size": 17.2, "mean_absolute_difference_in_changes_between_members_as_percent_of_their_mean_size": null}, "LC-ωPBE-D3(BJ) against ωB97M-V": {"on_each_member's_sign": {"agree": 2, "disagree": 0}, "on_each_pair's_order": {"agree": 0, "disagree": 0, "too_close_to_tell": 1}, "mean_difference": 2.7, "mean_absolute_difference_as_percent_of_the_mean_size": 4.7, "mean_absolute_difference_in_changes_between_members_as_percent_of_their_mean_size": null}, "ωB97M-V in C-PCM against ωB97M-V": {"on_each_member's_sign": {"agree": 2, "disagree": 0}, "on_each_pair's_order": {"agree": 0, "disagree": 0, "too_close_to_tell": 1}, "mean_difference": 8.95, "mean_absolute_difference_as_percent_of_the_mean_size": 15.6, "mean_absolute_difference_in_changes_between_members_as_percent_of_their_mean_size": null}}}, {"quantity": "the free energy of the whole reaction with the neutral reagent, between separate molecules with no explicit water at 25 °C, in kJ/mol", "methods_and_checks": ["Each cluster is a free molecule, whose name gives the bond that breaks after a dash, or as atoms 1 and 2 of its SMILES, and one step's rate isn't a film's etch rate. The functionals' values are def2-TZVPD single points by PySCF 2.15.1, in SMD water unless another continuum is named, on B3LYP-D4's structures, which a learned potential proposed, and with B3LYP-D4's vibrations. Any CCSD(T) is Psi4 1.11's DLPNO, with MP2's correction to the basis limit and ωB97M-V's solvation. The separate reactants are the cluster alone, and the etchant with its waters, each at 1 mol/L but for water, which is pure.", "Against eight measured equilibria, ωB97M-V's net reactions are 28 kJ/mol (109%) too favourable for the four in which HF replaces a borate's OH, and 6 (47%) off on average for the rest.", "Against the NBS tables (Wagman et al., J. Phys. Chem. Ref. Data 11, Suppl. 2, 1982), ωB97M-V in SMD hydrates a lone HF 14 kJ/mol (43%) too weakly, and a water 4 kJ/mol (16%) too strongly, which by itself makes the side with HF too high."], "members": [{"member": "Si(OH)₃–OSiH₃", "ωB97M-V": -29.5, "PBE0-D3(BJ)": -27.8, "r²SCAN-D4": -32.4, "LC-ωPBE-D3(BJ)": -26.5, "CCSD(T)": -28.0, "ωB97M-V in C-PCM": -26.4}, {"member": "Si(OH)₃–OSi(OH)₃", "ωB97M-V": -34.1, "PBE0-D3(BJ)": -32.7, "r²SCAN-D4": -37.0, "LC-ωPBE-D3(BJ)": -31.2, "CCSD(T)": -33.4, "ωB97M-V in C-PCM": -30.8}], "agreement": {"margin": 4.0, "all methods": {"on_each_member's_sign": {"agree": 2, "disagree": 0}, "on_each_pair's_order": {"agree": 1, "disagree": 0}}, "PBE0-D3(BJ) against ωB97M-V": {"on_each_member's_sign": {"agree": 2, "disagree": 0}, "on_each_pair's_order": {"agree": 1, "disagree": 0}, "mean_difference": 1.55, "mean_absolute_difference_as_percent_of_the_mean_size": 4.9, "mean_absolute_difference_in_changes_between_members_as_percent_of_their_mean_size": 6.5}, "r²SCAN-D4 against ωB97M-V": {"on_each_member's_sign": {"agree": 2, "disagree": 0}, "on_each_pair's_order": {"agree": 1, "disagree": 0}, "mean_difference": -2.9, "mean_absolute_difference_as_percent_of_the_mean_size": 9.1, "mean_absolute_difference_in_changes_between_members_as_percent_of_their_mean_size": 0.0}, "LC-ωPBE-D3(BJ) against ωB97M-V": {"on_each_member's_sign": {"agree": 2, "disagree": 0}, "on_each_pair's_order": {"agree": 1, "disagree": 0}, "mean_difference": 2.95, "mean_absolute_difference_as_percent_of_the_mean_size": 9.3, "mean_absolute_difference_in_changes_between_members_as_percent_of_their_mean_size": 2.2}, "CCSD(T) against ωB97M-V": {"on_each_member's_sign": {"agree": 2, "disagree": 0}, "on_each_pair's_order": {"agree": 1, "disagree": 0}, "mean_difference": 1.1, "mean_absolute_difference_as_percent_of_the_mean_size": 3.5, "mean_absolute_difference_in_changes_between_members_as_percent_of_their_mean_size": 17.4}, "ωB97M-V in C-PCM against ωB97M-V": {"on_each_member's_sign": {"agree": 2, "disagree": 0}, "on_each_pair's_order": {"agree": 1, "disagree": 0}, "mean_difference": 3.2, "mean_absolute_difference_as_percent_of_the_mean_size": 10.1, "mean_absolute_difference_in_changes_between_members_as_percent_of_their_mean_size": 4.3}}}]}